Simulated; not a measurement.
{"molecule": "BMe(OMe)2", "what": "How dimethoxy(methyl)borane ionises, takes up an electron and breaks into ions, in the gas", "formula": "C3H9BO2", "ligands": {"Me": "methyl", "OMe": "methoxo"}, "about": "Each species is calculated as one molecule in vacuum, in its lowest form found. Molecules are chosen to fill series, and some have never been made.", "series": ["The ions of MMe(OMe)2, in the gas", "The ions of B(OMe)2X, in the gas", "The ions of BMeX2, in the gas", "The ions of BMe₃₋ₙ(OMe)ₙ, in the gas", "The ions of BMe(OMe)ₙ, in the gas", "Ions by the loss of Me from MMe(OMe)2, in the gas", "Ions by the loss of X from B(OMe)2X, in the gas", "Ions by the loss of Me from BMeX2, in the gas", "Ions by the loss of Me from BMe₃₋ₙ(OMe)ₙ, in the gas", "Ions by the loss of Me from BMe(OMe)ₙ, in the gas", "Ions by the loss of OMe from MMe(OMe)2, in the gas", "Ions by the loss of OMe from B(OMe)2X, in the gas", "Ions by the loss of X from BMeX2, in the gas", "Ions by the loss of OMe from BMe₃₋ₙ(OMe)ₙ, in the gas"], "method": {"program": "PySCF 2.15.1, with density fitting. Our own code converges most of its orbitals, by direct minimisation, moves the atoms, and does some of its sums in a faster order.", "structures": "Relaxed in ωB97X-D3(BJ) and def2-TZVP (def2-SVP on C and H past 12 atoms), with core potentials beyond Kr, and with diffuse s and p functions for an anion. Differences of its forces gave the harmonic vibrations. Hirshfeld's charges and spins rest on spherical, spin-restricted Hartree–Fock atoms in their ground configurations, with fractional fillings.", "search": "A neutral's shapes, conformers and spins were searched with the learned potential OrbMol-v2, and then with DFT. Each ion was relaxed in its likely spins, first in def2-SVP, from the neutral's structure, from forms that the potential proposed and, with up to 8 atoms, from stretched and bent ones. It's the lowest form that any start reached, even if its bonds changed. Other isomers weren't searched for, and may lie lower.", "energies": "Differences of single points on those structures, with all electrons and scalar relativity (X2C), in x2c-TZVPPall with diffuse s, p and d functions (on H, x2c-TZVPall with a diffuse s). Each electronic state is the lowest found in ωB97X-D3(BJ), and the other methods start from it. Open shells are unrestricted, and so is a singlet where that was found to lower it. The main method is ωB97M-V, whose VV10 term is added after convergence, and B2GP-PLYP is a double hybrid. Each species has the spin that is lowest in ωB97M-V, unless all three other functionals put another lower. PBE0, and r²SCAN more so, tend to spread a hole or an extra electron too widely, which makes such ions too stable. An anion counts only if it holds its electron, in ωB97M-V and at its own structure, since the energy of one that doesn't depends on the basis.", "CCSD(T)": "On BHandHLYP's determinant of the same state, in x2c-QZVPPall with diffuse s to f functions (on H, x2c-TZVPPall with diffuse s and p). The empty orbitals are cut to the natural ones with fillings over about 10⁻⁴, and MP2 adds the rest. The valence is correlated, with the outer core of groups 1 to 12 and the filled d shell of groups 13 and 14. It isn't extrapolated to a complete basis.", "shared_terms": "Every method's value includes the same spin–orbit shift, from two-component X2C with Boettger's screening, in a split-valence basis, with 30% exact and 70% non-collinear Slater exchange, whose spin part is scaled where a transition metal's spin would otherwise change. In tests that scaling itself lowered a state by up to 0.14 eV (2% of an ionisation energy), and which states had it isn't recorded. The shift can also miss much of a degenerate level's lowering, which matters most in small radicals of heavy metals. Adiabatic values and thresholds are for 0 K, with the same unscaled zero-point energies. Vertical ones have none. An affinity is positive where the anion lies below the neutral.", "neutrals_whose_search_was_refined_in_PBE0-D3(BJ)_in_dft": ["BMe(OMe)2", "B(OMe)2", "CH3", "BMe(OMe)", "OCH3"]}, "checks_against_measurements": ["On 58 measured vertical ionisation energies of main-group molecules (all closed-shell, and mostly halides, hydrides and organics), ωB97M-V is off by a mean of 0.14 eV (1.3%), which passes the limit of 3% that was set beforehand, as do its trends. It had no case like this one, so this counts as unchecked.", "On 34 measured adiabatic ionisation energies of main-group molecules (mostly small hydrides, halides and alkyls, and none of Ga, In, Sn or Zn), ωB97M-V is off by a mean of 0.16 eV (1.6%), which passes the limit of 3% that was set beforehand, as do its trends. It had no case like this one, so this counts as unchecked.", "On 16 measured thresholds of dissociative ionisation (of halomethanes, three hydrides and three carbonyls), ωB97M-V is off by a mean of 0.25 eV (2.1%), which passes the limit of 3% that was set beforehand, as do its trends. It had no case like this one, so this counts as unchecked.", "Vertical affinities and the other thresholds have no check of their own."], "check_of_the_search": "120 of these molecules, of up to 25 atoms, were drawn at random and calculated again from other starts, with twice the search. Of 63 main-group ones, 59 kept their ionisation energies and adiabatic affinity within 0.05 eV (about 0.5% of an ionisation energy), and in 1 a value changed by over 0.2 eV or only one search found the ion. Of 57 with a transition metal, 54 kept their ionisation energies and adiabatic affinity within 0.05 eV (about 0.5% of an ionisation energy), and in none a value changed by over 0.2 eV or only one search found the ion.", "check_in_a_second_code": "Psi4 1.11 repeated ωB97M-V's single points for 56 small molecules drawn at random, from its own first guess and with no search for the electronic state. Of 99 adiabatic ionisation energies and affinities, 88 agree within 0.02 eV (about 0.2% of an ionisation energy, or 1% of an affinity), and 9 differ by over 0.1 eV. In 8 of those Psi4's total energies are the higher, as they would be if it stopped in a higher state. The median difference is 0.3 meV. ", "ionisation": {"vertical_ionisation_energy": {"eV": {"ωB97M-V": 10.47, "PBE0-D3(BJ)": 10.15, "r²SCAN-D4": 9.9, "B2GP-PLYP-D3(BJ)": 10.6, "CCSD(T)": 10.68}, "agreement": "They agree on its sign, and span 0.78 eV (7% of ωB97M-V's).", "of_which_eV": {"spin–orbit": 0.0}}, "adiabatic_ionisation_energy": {"eV": {"ωB97M-V": 9.93, "PBE0-D3(BJ)": 9.75, "r²SCAN-D4": 9.6, "B2GP-PLYP-D3(BJ)": 10.01, "CCSD(T)": 10.12}, "agreement": "They agree on its sign, and span 0.52 eV (5% of ωB97M-V's).", "of_which_eV": {"zero-point": -0.12, "spin–orbit": 0.0}}, "the_ion's_relaxation_from_the_neutral's_structure_in_ωB97M-V_eV": -0.42, "the_orbital_that_is_emptied_in_ωB97M-V": {"percent_on": {"O 2p": 77, "H 1s": 15, "C 2p": 7}, "rms_radius_Å": 1.8, "without_that_electron_it_is_a": "doublet"}}, "attachment": {"notes": ["At the neutral's structure, BMe(OMe)2⁻ isn't bound in these calculations, so no vertical affinity is given.", "No form of BMe(OMe)2⁻ was found that holds its electron and lies less than 1 eV above BMe(OMe)2, in ωB97X-D3(BJ) and without zero-point energy."]}, "breaking": {"a_threshold_is": "The least energy that an electron has to bring, for two parts at rest in their lowest forms. An ion can appear later than that, since no barrier or rate of breaking is calculated, and attachment happens only at the molecule's resonances, which aren't calculated either. A negative threshold means that the step gives out energy. To break a bond into neutrals or an ion pair, an electron usually has to excite the molecule first, which can take several eV more than the energy given. Only the breaks that are listed were calculated, and another, such as one within a ligand or the loss of H2 or HX, may need less.", "breaks": [{"parts": [{"species": "B(OMe)2", "name": "dimethoxoboron", "spins": {"B(OMe)2": "doublet", "B(OMe)2⁺": "singlet", "B(OMe)2⁻": "singlet"}, "in_ωB97M-V_eV": {"adiabatic ionisation energy": 5.88, "adiabatic electron affinity": 0.54}}, {"species": "CH3", "name": "methyl radical", "spins": {"CH3": "doublet", "CH3⁺": "singlet", "CH3⁻": "singlet"}, "in_ωB97M-V_eV": {"adiabatic ionisation energy": 9.74, "adiabatic electron affinity": 0.05}}], "thresholds": [{"bond dissociation energy at 0 K": "BMe(OMe)2 → B(OMe)2 + CH3", "eV": {"ωB97M-V": 4.59, "PBE0-D3(BJ)": 4.37, "r²SCAN-D4": 4.17, "B2GP-PLYP-D3(BJ)": 4.4, "CCSD(T)": 4.51}, "agreement": "They agree on its sign, and span 0.42 eV (9% of ωB97M-V's).", "of_which_eV": {"zero-point": -0.26, "spin–orbit": 0.0}}, {"dissociative ionisation": "e⁻ + BMe(OMe)2 → B(OMe)2⁺ + CH3 + 2 e⁻", "eV": {"ωB97M-V": 10.47, "PBE0-D3(BJ)": 10.48, "r²SCAN-D4": 10.36, "B2GP-PLYP-D3(BJ)": 10.33, "CCSD(T)": 10.54}, "agreement": "They agree on its sign, and span 0.21 eV (2% of ωB97M-V's).", "of_which_eV": {"zero-point": -0.24, "spin–orbit": 0.0}, "dissociation_energy_of_BMe(OMe)2⁺_into_these_in_ωB97M-V_eV": 0.54}, {"dissociative ionisation": "e⁻ + BMe(OMe)2 → B(OMe)2 + CH3⁺ + 2 e⁻", "eV": {"ωB97M-V": 14.33, "PBE0-D3(BJ)": 14.36, "r²SCAN-D4": 14.32, "B2GP-PLYP-D3(BJ)": 14.18, "CCSD(T)": 14.32}, "agreement": "They agree on its sign, and span 0.18 eV (1% of ωB97M-V's).", "of_which_eV": {"zero-point": -0.22, "spin–orbit": 0.0}, "dissociation_energy_of_BMe(OMe)2⁺_into_these_in_ωB97M-V_eV": 4.4}, {"dissociative attachment": "e⁻ + BMe(OMe)2 → B(OMe)2⁻ + CH3", "eV": {"ωB97M-V": 4.05, "PBE0-D3(BJ)": 4.06, "r²SCAN-D4": 3.9, "B2GP-PLYP-D3(BJ)": 4.06, "CCSD(T)": 3.99}, "agreement": "They agree on its sign, and span 0.16 eV (4% of ωB97M-V's).", "of_which_eV": {"zero-point": -0.32, "spin–orbit": 0.0}}, {"dissociative attachment": "e⁻ + BMe(OMe)2 → B(OMe)2 + CH3⁻", "eV": {"ωB97M-V": 4.54, "PBE0-D3(BJ)": 4.44, "r²SCAN-D4": 4.3, "B2GP-PLYP-D3(BJ)": 4.45, "CCSD(T)": 4.45}, "agreement": "They agree on its sign, and span 0.24 eV (5% of ωB97M-V's).", "of_which_eV": {"zero-point": -0.29, "spin–orbit": 0.0}}, {"ion pair": "e⁻ + BMe(OMe)2 → B(OMe)2⁺ + CH3⁻ + e⁻", "eV": {"ωB97M-V": 10.42, "PBE0-D3(BJ)": 10.56, "r²SCAN-D4": 10.49, "B2GP-PLYP-D3(BJ)": 10.38, "CCSD(T)": 10.49}, "agreement": "They agree on its sign, and span 0.18 eV (2% of ωB97M-V's).", "of_which_eV": {"zero-point": -0.27, "spin–orbit": 0.0}}]}, {"parts": [{"species": "BMe(OMe)", "name": "methoxo(methyl)boron", "spins": {"BMe(OMe)": "doublet", "BMe(OMe)⁺": "singlet", "BMe(OMe)⁻": "singlet"}, "in_ωB97M-V_eV": {"adiabatic ionisation energy": 5.57, "adiabatic electron affinity": 0.2}}, {"species": "OCH3", "name": "methoxy radical", "spins": {"OCH3": "doublet", "OCH3⁺": "singlet", "OCH3⁻": "singlet"}, "in_ωB97M-V_eV": {"adiabatic ionisation energy, to OCH3⁺ (rearranged)": 7.17, "adiabatic electron affinity": 1.46}, "notes": ["OCH3⁺ has 1 stretched or broken C–H bond (1.89 Å) and 1 new O–H contact at a bonding distance (0.98 Å).", "In the search's def2-SVP, the lowest form with the neutral's bonds is a triplet 3.5 eV higher, which may not be a minimum."]}], "thresholds": [{"bond dissociation energy at 0 K": "BMe(OMe)2 → BMe(OMe) + OCH3", "eV": {"ωB97M-V": 5.76, "PBE0-D3(BJ)": 5.48, "r²SCAN-D4": 5.38, "B2GP-PLYP-D3(BJ)": 5.69, "CCSD(T)": 5.79}, "agreement": "They agree on its sign, and span 0.41 eV (7% of ωB97M-V's).", "of_which_eV": {"zero-point": -0.25, "spin–orbit": 0.0}}, {"dissociative ionisation": "e⁻ + BMe(OMe)2 → BMe(OMe)⁺ + OCH3 + 2 e⁻", "eV": {"ωB97M-V": 11.33, "PBE0-D3(BJ)": 11.28, "r²SCAN-D4": 11.25, "B2GP-PLYP-D3(BJ)": 11.34, "CCSD(T)": 11.52}, "agreement": "They agree on its sign, and span 0.27 eV (2% of ωB97M-V's).", "of_which_eV": {"zero-point": -0.22, "spin–orbit": 0.0}, "dissociation_energy_of_BMe(OMe)2⁺_into_these_in_ωB97M-V_eV": 1.4}, {"dissociative ionisation": "e⁻ + BMe(OMe)2 → BMe(OMe) + OCH3⁺ (rearranged) + 2 e⁻", "eV": {"ωB97M-V": 12.93, "PBE0-D3(BJ)": 12.84, "r²SCAN-D4": 12.83, "B2GP-PLYP-D3(BJ)": 12.87, "CCSD(T)": 12.93}, "agreement": "They agree on its sign, and span 0.10 eV (1% of ωB97M-V's).", "of_which_eV": {"zero-point": -0.14, "spin–orbit": 0.0}, "dissociation_energy_of_BMe(OMe)2⁺_into_these_in_ωB97M-V_eV": 3.0}, {"dissociative attachment": "e⁻ + BMe(OMe)2 → BMe(OMe)⁻ + OCH3", "eV": {"PBE0-D3(BJ)": 5.46}, "of_which_eV": {"zero-point": -0.31, "spin–orbit": 0.0}}, {"dissociative attachment": "e⁻ + BMe(OMe)2 → BMe(OMe) + OCH3⁻", "eV": {"ωB97M-V": 4.29, "PBE0-D3(BJ)": 4.1, "r²SCAN-D4": 4.0, "B2GP-PLYP-D3(BJ)": 4.2, "CCSD(T)": 4.25}, "agreement": "They agree on its sign, and span 0.29 eV (7% of ωB97M-V's).", "of_which_eV": {"zero-point": -0.28, "spin–orbit": 0.0}}, {"ion pair": "e⁻ + BMe(OMe)2 → BMe(OMe)⁺ + OCH3⁻ + e⁻", "eV": {"ωB97M-V": 9.86, "PBE0-D3(BJ)": 9.9, "r²SCAN-D4": 9.86, "B2GP-PLYP-D3(BJ)": 9.84, "CCSD(T)": 9.98}, "agreement": "They agree on its sign, and span 0.14 eV (1% of ωB97M-V's).", "of_which_eV": {"zero-point": -0.25, "spin–orbit": 0.0}}]}], "notes": ["In ωB97M-V the lowest dissociative ionisation here is e⁻ + BMe(OMe)2 → B(OMe)2⁺ + CH3 + 2 e⁻, at 10.47 eV. It's the lowest in the other methods too.", "In ωB97M-V the lowest dissociative attachment here is e⁻ + BMe(OMe)2 → B(OMe)2⁻ + CH3, at 4.05 eV. It's the lowest in the other methods too."]}, "structures": [{"species": "BMe(OMe)2", "spin": "singlet", "in_ωB97X-D3(BJ)": {"parts": [{"part": "B", "count": 1, "Hirshfeld_charge_e": 0.26}, {"part": "Me", "count": 1, "distances_Å": {"B–C": 1.578}, "Hirshfeld_charge_e": -0.07}, {"part": "OMe", "count": 2, "distances_Å": {"B–O": 1.365}, "Hirshfeld_charge_e": -0.1}], "angles_degrees": {"C–B–O": [119, 124], "O–B–O": [117]}, "zero_point_energy_eV": 3.474, "atoms_Å": "B 0.000 0.000 0.000; C 1.327 -0.483 -0.704; H 2.100 -0.747 0.032; H 1.736 0.297 -1.368; H 1.144 -1.366 -1.340; C -1.236 0.465 2.024; O -0.053 0.034 1.364; H -1.052 0.411 3.107; H -2.092 -0.180 1.769; H -1.491 1.501 1.750; C -1.152 0.392 -2.103; O -1.122 0.393 -0.686; H -0.981 -0.619 -2.509; H -2.146 0.736 -2.421; H -0.392 1.072 -2.522"}}, {"species": "BMe(OMe)2⁺", "spin": "doublet", "⟨S²⟩_in_ωB97M-V": 0.75, "starts_relaxed": {"by the learned potential": 26, "by DFT": 2}, "in_ωB97X-D3(BJ)": {"parts": [{"part": "B", "count": 1, "Hirshfeld_charge_e": 0.33, "Hirshfeld_spin": 0.02}, {"part": "Me", "count": 1, "distances_Å": {"B–C": 1.552}, "Hirshfeld_charge_e": 0.08, "Hirshfeld_spin": 0.04}, {"part": "OMe", "count": 1, "distances_Å": {"B–O": 1.314}, "Hirshfeld_charge_e": 0.08, "Hirshfeld_spin": 0.03}, {"part": "OMe", "count": 1, "distances_Å": {"B–O": 1.499}, "Hirshfeld_charge_e": 0.51, "Hirshfeld_spin": 0.91}], "angles_degrees": {"C–B–O": [113, 136], "O–B–O": [110]}, "zero_point_energy_eV": 3.355, "atoms_Å": "B 0.000 0.000 0.000; C -1.534 -0.133 -0.198; H -1.875 -1.175 -0.293; H -2.034 0.288 0.693; H -1.871 0.433 -1.079; C 0.665 2.198 -0.853; O 0.921 0.897 -0.274; H 0.924 2.954 -0.100; H -0.388 2.297 -1.149; H 1.321 2.301 -1.727; C 1.589 -1.961 0.149; O 0.611 -1.166 0.717; H 1.291 -3.022 0.303; H 2.468 -1.859 0.835; H 1.833 -1.700 -0.889"}}], "run_times": ["ωB97X-D3(BJ) relaxations of a neutral species, with its vibrations, and its single points in four functionals and with spin–orbit coupling, and its ions at that structure, its Hartree–Fock orbitals and its dipole in small fields, in PySCF (15 atoms): 376 s on 8 vCPUs (AMD EPYC).", "CCSD(T) in a quadruple-zeta basis, in PySCF, 3 runs (15 atoms): 158 to 1,283 s each on 16 vCPUs (AMD EPYC).", "search over the ions' shapes, conformers and spins, with the learned potential OrbMol-v2, 5 runs (4 to 15 atoms): 24 to 77 s each on 4 vCPUs (AMD EPYC).", "ωB97X-D3(BJ) relaxations of a cation, with its vibrations, and its single points in four functionals and with spin–orbit coupling, in PySCF (15 atoms): 493 s on 8 vCPUs (Intel Xeon).", "ωB97X-D3(BJ) relaxations of an anion, in PySCF (15 atoms): 120 s on 8 vCPUs (AMD EPYC).", "ωB97X-D3(BJ) relaxations of a neutral species, with its vibrations, and its single points in four functionals and with spin–orbit coupling, and its ions at that structure, its Hartree–Fock orbitals and its dipole in small fields, in PySCF, 4 runs (4 to 11 atoms): 35 to 554 s each on 4 vCPUs (AMD EPYC).", "CCSD(T) in a quadruple-zeta basis, in PySCF, 9 runs (10 to 11 atoms): 59 to 580 s each on 8 vCPUs (AMD EPYC, Intel Xeon).", "ωB97X-D3(BJ) relaxations of a cation, with its vibrations, and its single points in four functionals and with spin–orbit coupling, in PySCF, 4 runs (4 to 11 atoms): 17 to 566 s each on 4 vCPUs (AMD EPYC).", "ωB97X-D3(BJ) relaxations of an anion, with its vibrations, and its single points in four functionals and with spin–orbit coupling, in PySCF, 4 runs (4 to 11 atoms): 29 to 550 s each on 4 vCPUs (AMD EPYC).", "CCSD(T) in a quadruple-zeta basis, in PySCF, 6 runs (4 to 5 atoms): 9 to 30 s each on 4 vCPUs (AMD EPYC)."]}